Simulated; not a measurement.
{"formula": "ZrCo4Pt", "space_group": "F-43m", "property": "orbital make-up of the electronic states", "method": {"name": "r²SCAN, with Löwdin's projections of the states", "program": "our DFT code", "known_error": "In our tests on 61 crystals, our DFT code and VASP agreed within 0.05 eV on a centre and 1 point on a share nine times in ten, but another choice of orbitals often changes a share by 10 to 60% of itself, and typically moves a centre by 0.1 eV, or by 0.3 for an early metal's d and 0.7 for a metal's p."}, "notes": ["Our DFT code projects the states on free atoms' orbitals, made orthogonal by Löwdin's method, and our own script averages over energy, so counts and shares are approximate.", "A shell's centre is the mean energy of the middle 80% of its filled states, over all its element's atoms, and its marks are the means around their 10% and 90% points. Its count includes its share of the bonds, so a formally empty shell has one too.", "Energies are from the Fermi level, and states are counted down to −12 eV, or −17 for Zr 4d. A shell may have gaps between its marks, so its centre is a mean and needn't be a level. Weight in a distant band can pull a mark far out, and the centre too.", "Densities of states are of both spins, and are converged to about 5%, except beside narrow peaks and in dips. Those at the Fermi level are averaged over about 0.1 eV, so beside a steep edge they take in its tail.", "The rest of the states lies in shells that aren't named, such as most elements' outer s, or in no orbital, as between the atoms. Most metals' empty p shells aren't projected on, so their neighbours' counts and shares take in part of that weight.", "These states are calculated without spin–orbit coupling, which would split Pt 5d.", "The remaining notes are on the crystal's structure and ground state.", "r²SCAN puts the magnetic metals Cr, Fe and Co too low in energy beside many of their compounds, so one that has been made can seem unstable, most of all where that element is among its competing phases.", "r²SCAN can give a metal moments that are too large, or that the real one lacks, and can choose the wrong order."], "values": {"filled_shells": {"Zr 4d": {"electrons_per_atom": 3.3, "centre_eV": -2.92, "lower_mark_eV": -5.8, "upper_mark_eV": -0.5}, "Co 3d": {"electrons_per_atom": 7.7, "centre_eV": -2.96, "lower_mark_eV": -5.0, "upper_mark_eV": -1.0}, "Pt 5d": {"electrons_per_atom": 9.0, "centre_eV": -3.79, "lower_mark_eV": -5.4, "upper_mark_eV": -1.5}}, "states_at_the_fermi_level_per_eV_per_atom": 1.17, "mean_states_per_eV_per_atom_in_ranges_from_the_fermi_level": {"−1.5 to 0 eV": 0.79, "−0.3 to 0 eV": 0.7, "0 to 0.3 eV": 1.58, "0 to 1.5 eV": 0.97}, "shares_at_the_fermi_level_percent": {"Co 3d": 72, "Zr 4d": 11, "Pt 5d": 8, "the rest": 9}, "states_at_the_fermi_level_per_eV_per_atom_of_its_element": {"Zr 4d": 0.75, "Co 3d": 1.27, "Pt 5d": 0.55}}, "structure": {"cell": {"a": 6.797}, "sites": [["Zr", "4a", 0, 0, 0], ["Co", "16e", 0.6246, 0.6246, 0.6246], ["Pt", "4c", 0.25, 0.25, 0.25]], "relaxed_in": "r²SCAN", "starting_structure": "a calculated one from the Alexandria database"}, "ground_state": {"method": "r²SCAN", "program": "our DFT code", "energy_above_hull_meV_per_atom": 80, "magnetic_order": "ferromagnetic"}, "notes_on_the_results": {"notes": ["Within 1.5 eV of the Fermi level the density of states, per eV and atom and averaged over about 0.1 eV, is highest (1.64) at +0.15 eV. It stays above half of that from −0.13 to +0.97 eV. Within 1.5 eV of the Fermi level it is lowest (0.35) at +1.25 eV."]}, "run_times": {"this_property": ["Our DFT code, r²SCAN single point with density of states (6 atoms, 9×9×9 k-mesh, 17×17×17 k-mesh for the density of states, spin-polarised): 88 s on 4 vCPUs (AMD EPYC)."]}}